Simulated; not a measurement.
{"formula": "Zr6RuRh", "space_group": "I4/mmm", "property": "relaxed structure and formation energy", "method": {"name": "r²SCAN", "program": "dft", "known_error": "On alloys and other crystals with few anions or none in our tests, it missed measured formation enthalpies by 0.05 eV per atom and volumes by 1.5% on average. Its competing phases and elements may have used any of our builds. Put on one zero, their energies agreed within 0.13 meV per atom in nine of ten, but about one magnetic run in fifty ended in another state."}, "notes": ["A learned potential took the relaxation's first steps, and DFT finished it. No distortion of lower symmetry was looked for, except any that an order of spins or orbitals brings, so the crystal may be unstable against one.", "The hull is built from a list of measured and predicted phases of these elements, in the same method. Most of those were relaxed by a learned potential and then loosely by DFT, which in a few left the potential's cell as it was.", "In our tests the cohesive energies of 22 transition metals missed by 0.4 eV per atom on average, and a compound carries its elements' errors in proportion.", "The states at the Fermi level are averaged over about 0.1 eV.", "A label such as Zr1 counts that element's sites, in the structure's order.", "The formation energy is relative to ω-Zr (lower in r²SCAN than its usual form), hcp Ru and fcc Rh.", "Our list of phases has no other structure of this formula, so none was compared."], "values": {"formation_energy_eV_per_atom": -0.364, "energy_above_hull_meV_per_atom": 38, "cohesive_energy_eV_per_atom": 6.1, "band_gap_eV": 0.0, "states_at_fermi_level_per_eV_per_atom": 0.81, "unenhanced_sommerfeld_coefficient_mJ_per_K2_per_mol_of_atoms": 1.91, "density_g_per_cm3": 7.73, "volume_Å3_per_atom": 20.17, "magnetic_order": "none", "dimensions_of_bonding": 3, "is_polar": false, "nearest_neighbours_Å": {"Zr–Rh": 2.83, "Zr–Ru": 2.83, "Zr–Zr": 3.13}, "neighbours": {"Zr1": "12 Zr (4 at 3.13, 4 at 3.15 and 4 at 3.29 Å)", "Zr2": "2 Ru at 2.83 Å, 2 Rh at 2.83 Å and 9 Zr at 3.13 to 3.29 Å", "Ru": "8 Zr at 2.83 Å and 4 Rh at 3.29 Å", "Rh": "8 Zr at 2.83 Å and 4 Ru at 3.29 Å"}, "lowest_mixture_of_other_formulas": [{"formula": "Zr7Rh3", "space_group": "P6_3mc", "share_of_atoms": 0.417, "formation_energy_eV_per_atom": -0.532, "structure_is_from": "Alexandria"}, {"formula": "Zr", "share_of_atoms": 0.333}, {"formula": "ZrRu", "space_group": "Pm-3m", "share_of_atoms": 0.25, "formation_energy_eV_per_atom": -0.72, "structure_is_from": "the Materials Project"}], "energy_above_that_mixture_meV_per_atom": 38}, "structure": {"cell": {"a": 4.654, "c": 14.902}, "sites": [["Zr", "4e", 0, 0, 0.249], ["Zr", "8g", 0, 0.5, 0.1086], ["Ru", "2a", 0, 0, 0], ["Rh", "2b", 0, 0, 0.5]], "relaxed_in": "r²SCAN", "before_relaxation": {"source": "a calculated one from the Alexandria database", "space_group": "I4/mmm", "cell": {"a": 4.678, "c": 14.875}, "sites": [["Zr", "4e", 0, 0, 0.2492], ["Zr", "8g", 0, 0.5, 0.1094], ["Ru", "2a", 0, 0, 0], ["Rh", "2b", 0, 0, 0.5]]}}, "notes_on_the_results": {"notes": ["No lower state came from starting with parallel spins."]}, "run_times": {"relaxation_and_ground_state": ["The learned potential PET-MAD, first guess at the structure, which DFT may not use (8 atoms): 13 s on 4 vCPUs (Intel Xeon).", "r²SCAN single point, 5 runs (8 atoms): from 7 s (243 k-points, light settings) to 15 s (576 k-points) on 4 vCPUs, summing to 57 s.", "r²SCAN relaxation (8 atoms, 243 k-points, 5 steps): 14 s on 4 vCPUs (AMD EPYC).", "r²SCAN single point with band energies (8 atoms, 288 k-points, bands at 128 k-points): 15 s on 4 vCPUs (Intel Xeon).", "Together these used 6.6 vCPU-minutes."]}}